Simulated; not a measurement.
{"formula": "MgAl2SiN4", "space_group": "I-42m", "property": "surface energy and band edges", "of": {"face": "(0 0 1)", "terminations": ["2 N, with 2 Al at 1.04 Å beneath it as cut", "MgSi, with 2 N at 1.06 Å beneath it as cut"]}, "method": {"name": "r²SCAN on a slab", "program": "dft"}, "notes": ["The cut breaks 10.0 Mg–N (2.06 Å) and 10.0 Si–N (1.75 Å) bonds per nm², for the two new faces together.", "The slab's two sides differ, so its energy and stress are their means, and any pair of numbers is in the order of the terminations.", "The slab is bare and stoichiometric. A learned potential (PET-OMat) chose its cut.", "The remaining notes are on the crystal's structure and ground state.", "The gap in r²SCAN is typically 20 to 30% too narrow, by our tests."], "caution": "Some of these results are doubtful; see the notes after them.", "values": {"mean_surface_energy_J_per_m2": null, "ionisation_energy_eV": null, "electron_affinity_eV": null}, "structure": {"cell": {"a": 4.466, "c": 8.417}, "sites": [["Mg", "2a", 0, 0, 0], ["Al", "4d", 0, 0.5, 0.25], ["Si", "2b", 0, 0, 0.5], ["N", "8i", 0.2211, 0.2211, 0.3737]], "relaxed_in": "r²SCAN", "starting_structure": "a calculated one from the Alexandria database", "slab": {"atoms": 40, "thickness_A": 21.0, "surface_cell": {"a": 4.47, "b": 4.47, "gamma": 90.0}}}, "ground_state": {"method": "r²SCAN", "program": "dft", "energy_above_hull_meV_per_atom": 43, "magnetic_order": "none"}, "notes_on_the_results": {"notes": ["As cut, the slab has an electric field inside, from a polar cut or from charge that passes between its sides, and it wasn't relaxed. Another termination of this face needn't have one. Such a field tilts a slab's levels, and makes its energy depend on its thickness. So its figures are unreliable, and none is given as a value."], "on_the_method": {"known_error": "None applies, since it gives no value."}}, "run_times": {"this_property": ["The learned potential PET-OMat, first guess at the structure, which DFT may not use (8 atoms): 8 s on 4 vCPUs (AMD EPYC).", "The learned potential PET-OMat, screening and relaxations of candidate slabs, 4 runs (at most 128 atoms): from 66 s (1 face) to 9.6 min (13 faces) on 16 vCPUs, summing to 14 min.", "r²SCAN single point, 7 runs (cell with vacuum): from 14 s (48 atoms, 16 k-points) to 1.8 min (40 atoms, 143 k-points) on 16 vCPUs (AMD EPYC), summing to 4.2 min.", "r²SCAN single point, 8 runs: from 7 s (8 atoms, 150 k-points) to 71 s (8 atoms, 2,431 k-points) on 4 vCPUs (AMD EPYC), summing to 3.8 min.", "r²SCAN single point, 6 runs: from 3 s (8 atoms, 128 k-points) to 44 s (56 atoms, 10 k-points, cell with vacuum) on 4 vCPUs, summing to 1.9 min.", "r²SCAN relaxation in a fixed cell (32 atoms, 16 k-points, cell with vacuum, 5 steps): 29 s on 4 vCPUs (Intel Xeon 6975P-C).", "r²SCAN relaxation in a fixed cell, 2 runs (8 k-points, cell with vacuum): 22 s (48 atoms, 6 steps) and 26 s (56 atoms, 5 steps) on 16 vCPUs (Intel Xeon).", "r²SCAN relaxation in a fixed cell, 3 runs (cell with vacuum): from 19 s (48 atoms, 16 k-points, 4 steps) to 34 s (80 atoms, 8 k-points, 6 steps) on 16 vCPUs (AMD EPYC), summing to 83 s.", "r²SCAN single point with band energies, 3 runs (cell with vacuum): from 31 s (48 atoms, 16 k-points, bands at 24 k-points) to 62 s (88 atoms, 10 k-points, bands at 21 k-points) on 16 vCPUs (AMD EPYC), summing to 2.5 min.", "r²SCAN single point with band energies (8 atoms, 75 k-points, bands at 1 k-point): 5 s on 4 vCPUs (AMD EPYC).", "HSE06 single point with band energies (8 atoms, 75 k-points, bands at 4 k-points): 7 s on 16 vCPUs (AMD EPYC).", "HSE06 single point, 3 runs (cell with vacuum): from 21 s (32 atoms, 9 k-points) to 55 s (48 atoms, 6 k-points) on 16 vCPUs (AMD EPYC), summing to 1.8 min.", "Together these used 7.1 vCPU-hours.", "These runs were for 5 cuts of its faces together."]}}